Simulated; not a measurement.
{"title": "Later ligand exchange, on amorphous SiO₂ with 4.1 OH per nm²: first Ta(OEt)₅ monomer binds at O–H and loses OEt as EtOH; and in this step the grafted group loses OEt as EtOH to another O–H", "sort": "later ligand exchange", "process": "Steps of this sort occur in a precursor's half-cycle of atomic layer deposition. These molecules and this surface are one of many combinations that were calculated for comparison, and need not be a working process.", "equation": "O–H* + O–Ta(OEt)₄* → (O)₂Ta(OEt)₃* + EtOH", "notation": "A star marks what is bound to the surface. The atoms before a grafted atom count the surface's hydrogens that its ligands have taken, and it may be bonded to more. OEt is ethoxo.", "surface": "amorphous SiO₂ with 4.1 OH per nm², carrying the product of O–H* + Ta(OEt)₅ → O–Ta(OEt)₄* + EtOH. Its Ta atom is bonded to one O and one OH of the face's own", "molecules": ["Ta(OEt)₅, pentaethoxotantalum", "EtOH, ethanol"], "series": [{"series": "on amorphous SiO₂ with 4.1 OH per nm²: first M(OEt)₅ binds at O–H and loses OEt as EtOH; and in this step the grafted group loses OEt as EtOH to another O–H", "what_changes": "the central atom M", "here": "Ta"}, {"series": "on amorphous SiO₂ with 4.1 OH per nm²: first TaL₅ binds at O–H and loses L as HL; and in this step the grafted group loses L as HL to another O–H", "what_changes": "the ligand L", "here": "OEt"}], "method": {"slab": "The slab was cut from a glass that the learned potential PET-MAD-S 1.6 quenched from the melt, and that r²SCAN+rVV10 relaxed to zero stress. Its lower part is held, and the cut bonds there are capped with H or OH. That potential chose which silanols to condense, and annealed the top, and r²SCAN+rVV10 then chose among several forms. This is one patch of 1.5 nm² of one glass, whose sites differ from each other and from other patches'. It has strained small rings, and hollows about 5 Å deep. The first exchange was kept to silanols with another Si's within 3.2 Å, so that a second is in reach. For this record DFT relaxed all but the 34 held atoms of the slab's 133 (TaSi₂₉C₈H₃₁O₆₄), in a periodic cell of 12.05 by 12.04 Å at 91° (1.45 nm²) that is 27.5 Å high. Any DFT that went into making the slab beforehand, as for its lattice constants, was done in our DFT code, another plane-wave PAW code.", "dft": "Plane-wave PAW DFT in VASP 6.6.1, with a cutoff of 500 eV, the Γ point alone, Gaussian smearing of 0.01 eV and a dipole correction. Each gas is one molecule in a box, at the same cutoff. The PAW datasets are VASP's C_GW_new, H_GW, O_GW_new, Si and Ta_sv_GW, whose projectors are applied in real space on slabs. Structures were converged on r²SCAN+rVV10's own forces, to 0.03 eV/Å unless a doubt says otherwise, by our optimiser, in which a learned potential only chooses the next point. Each energy is then a single point from a fresh start, with its total moment held at a whole number. Where a closed shell on a slab had orbitals that polarise easily, or a narrow gap, a start with opposed moments was tried too, and a triplet if that won, if the gap was narrow or, in r²SCAN+rVV10, if one atom had filled and empty levels close together. A molecule with a small gap was tried at other total moments. Other methods began from r²SCAN+rVV10's moments, and on a slab kept an open shell's total. The lowest state is given, and that search can miss a lower one. The values in HSE06-D3(BJ), rev-vdW-DF2 and RPBE are such single points on r²SCAN+rVV10's structures, and not those methods' own minima or saddles. RPBE has no dispersion term, so can put a state that dispersion binds, as it does a large adsorbed molecule, far too high. Short launches in RPBE start each run, seed its spins, and print the charges of r²SCAN+rVV10's orbitals, which they then hold still. Their energies and forces, of which VASP can warn, aren't used.", "search": "Paths were searched with the potential PET-MAD (PET-MAD-S 1.6, learned from r²SCAN without spin), with D3(BJ) added. From 15 choices of reacting atoms it relaxed 267 poses with the bonds half made, tried to climb from 33 of them to saddles, and drove the bonds from 20 other starts, and found 44 paths, repeats included. The choices were of these sorts: at an OH bonded to one Si and one Ta, with that group's own hydrogen; at an OH bonded to one Si, with that group's own hydrogen; at an OH bonded to one Si and one Ta, with the proton of a neighbour, an OH bonded to one Si. A second learned potential made 192 further searches for saddles. 10 of the lowest paths were then tried in DFT. The record gives one that runs downhill from the gas if there is one, and otherwise the lowest, preferring those without side reactions. Each saddle has a negative curvature in DFT, and was followed down on both sides. A lower path, or another reaction altogether, may exist.", "clusters": "A value “on a cluster” is the slab's in HSE06-D3(BJ), plus the named method's less HSE06-D3(BJ)'s on C2H13O6SiTa, which is cut from each structure around the reacting atoms, with H on its 7 cut bonds. A gas is its own cluster. Those runs are PySCF's, all-electron and scalar-relativistic (X2C), with density fitting and no counterpoise correction. The functionals are in x2c-TZVPPall with added diffuse functions, and the VV10 and rVV10 terms are evaluated on densities that were converged without them. Whatever the cluster leaves out, such as most of a molecule's binding by dispersion, stays the hybrid's. As a test of the cut, the change from r²SCAN+rVV10 to HSE06-D3(BJ) in the barrier differs by 0.03 eV between cluster and slab, or 8% of that value. In six other cases, ωB97M-V's values on a cluster lay a mean 0.07 eV (6%) from its values on the whole slab in our DFT code, mostly binding more, and 0.19 eV (25%) for one adsorption.", "zero_point_terms": "They are harmonic, from the vibrations of 16 atoms at and around the reacting bonds, with all the others held. Each is for r²SCAN+rVV10's own states, and needn't suit a method whose value is between others. DFT's are from central differences of 0.03 Å, which soften the turning of an X–H, so that a free H₂'s or HF's reads up to about 200i cm⁻¹. "}, "known_errors": ["This sort of step missed our check against measurements. Against 4 measured apparent activation energies, of silanes with silica's OH and of water with Al–CH₃, with zero-point terms added, r²SCAN+rVV10 was off by 0.27 eV on average (31% of their mean size), and too low in 2. On the same structures the error was 0.26 eV (30%) in HSE06-D3(BJ), 0.28 eV (33%) in rev-vdW-DF2, 0.48 eV (56%) in RPBE. Of 5 differences over 0.3 eV between those cases, r²SCAN+rVV10 had the right sign in 3, and was off by 0.45 eV (55%) on average. One reference was measured in supercritical CO₂, and one is our slope through two measured rates. No barrier of a metal precursor, or on a nitride, was checked. As a rough test of energies, one molecule's ligand exchanges in r²SCAN+rVV10 released this share of a whole cycle's measured heat, which includes the film's condensation: 72% for Al₂O₃. These checks, and any counts of repeated searches, are from calculations in our DFT code, another code. On our DFT code's structures for 81 cases, VASP's barriers and energies differed from that code's by a mean 0.016 eV in r²SCAN+rVV10 (1.4% of their mean size), by 0.009 eV or less in HSE06-D3(BJ) and RPBE (under 1%), and by 0.031 eV in rev-vdW-DF2 (3%). In the 38 quickest of 64 cases that were repeated whole, r²SCAN+rVV10's values differed by a median 0.013 eV (1%). But three of those searches ended with another path or site, and had values up to fourfold, or 1.5 eV, apart.", "In 97 random steps of this kind, searched with one potential, a second search with twice the tries found a path more than 0.1 eV lower, or one with no barrier, in 16, where barriers averaged 0.9 eV. Three slower ones hadn't ended, and neither search can find a mechanism that wasn't among its routes.", "In our DFT code, a finer k-mesh moved barriers and reaction energies by under 0.01 eV on average (under 1%), and by 0.17 eV at most.", "Energies are electronic ones, extrapolated to no smearing, with no zero-point, thermal or entropy terms and no spin–orbit coupling. They hold for this slab and coverage, and the slab's size wasn't varied for this case."], "reacting_bonds": {"site_and_mechanism": "at an OH bonded to one Si and one Ta, with that group's own hydrogen", "bonds_to_form": ["H97–O104"], "bonds_to_break": ["O96–H97"], "bonds_free_to_break_or_stay": ["Ta101–O104"]}, "outcome": "One saddle was found on the path. The path's largest rise is from the path's end to the products apart.", "values": [{"quantity": "barrier", "definition": "The energy of the saddle less that of the surface before the step.", "eV": {"r²SCAN+rVV10": 0.33, "HSE06-D3(BJ)": 0.36, "rev-vdW-DF2": 0.34, "RPBE": 0.62, "ωB97M-V on a cluster": 0.44}, "agreement": "The slab's 3 methods with dispersion span 0.03 eV, or 9% of r²SCAN+rVV10's value.", "zero_point_term_to_add_eV": {"r²SCAN+rVV10": -0.11}}, {"quantity": "reverse barrier", "definition": "The energy of the saddle less that of the path's end.", "eV": {"r²SCAN+rVV10": 0.53, "HSE06-D3(BJ)": 0.59, "rev-vdW-DF2": 0.5, "RPBE": 0.63, "ωB97M-V on a cluster": 0.69}, "agreement": "The slab's 3 methods with dispersion span 0.09 eV, or 17% of r²SCAN+rVV10's value.", "zero_point_term_to_add_eV": {"r²SCAN+rVV10": -0.13}}, {"quantity": "largest rise", "definition": "Each method's own largest rise from one state to a later one, between the reactants and the products, among the states that it calculated. In r²SCAN+rVV10 it's from the path's end to the products apart.", "eV": {"r²SCAN+rVV10": 1.03, "HSE06-D3(BJ)": 0.89, "rev-vdW-DF2": 0.88, "RPBE": 0.62, "ωB97M-V on a cluster": 1.0}, "agreement": "The slab's 3 methods with dispersion span 0.15 eV, or 15% of r²SCAN+rVV10's value.", "zero_point_term_to_add_eV": {"r²SCAN+rVV10": -0.08}}, {"quantity": "reaction energy", "definition": "The energy of the products apart less that of the surface before the step. It's negative where the step releases energy. The surface after was relaxed from this path's end, and may not be in its lowest form.", "eV": {"r²SCAN+rVV10": 0.83, "HSE06-D3(BJ)": 0.66, "rev-vdW-DF2": 0.72, "RPBE": -0.18, "ωB97M-V on a cluster": 0.75}, "agreement": "The slab's 3 methods with dispersion agree on the sign, and span 0.17 eV, or 20% of r²SCAN+rVV10's value. RPBE, without dispersion, has the opposite sign to r²SCAN+rVV10.", "zero_point_term_to_add_eV": {"r²SCAN+rVV10": -0.06}}, {"quantity": "reaction energy to the lowest product found", "definition": "The same equation's energy, to the lowest product of a separate search over sites and conformers, which a learned potential proposed and DFT relaxed. No path to that product was calculated. This case's series take this value. Its route or site, before it relaxed: at an OH bonded to one Si and one Ta, with that group's own hydrogen. In it O96 is bonded to Si72 and Ta101; Ta101 is bonded to O128, O112, O98, O96 and O104.", "eV": {"r²SCAN+rVV10": 0.74, "HSE06-D3(BJ)": 0.59, "rev-vdW-DF2": 0.65, "RPBE": -0.27}, "agreement": "The slab's 3 methods with dispersion agree on the sign, and span 0.15 eV, or 20% of r²SCAN+rVV10's value. RPBE, without dispersion, has the opposite sign to r²SCAN+rVV10."}, {"quantity": "reaction energy before anything leaves", "definition": "The energy of the path's end less that of the surface before the step.", "eV": {"r²SCAN+rVV10": -0.2, "HSE06-D3(BJ)": -0.23, "rev-vdW-DF2": -0.16, "RPBE": 0.0, "ωB97M-V on a cluster": -0.25}, "agreement": "The slab's 3 methods with dispersion agree on the sign, and span 0.07 eV, or 35% of r²SCAN+rVV10's value.", "zero_point_term_to_add_eV": {"r²SCAN+rVV10": 0.02}}, {"quantity": "desorption energy of what leaves", "definition": "The energy of the products apart less that of the path's end. It includes the surface's relaxation afterwards, and no barrier to it was searched for.", "eV": {"r²SCAN+rVV10": 1.03, "HSE06-D3(BJ)": 0.89, "rev-vdW-DF2": 0.88, "RPBE": -0.18, "ωB97M-V on a cluster": 1.0}, "agreement": "The slab's 3 methods with dispersion agree on the sign, and span 0.15 eV, or 15% of r²SCAN+rVV10's value. RPBE, without dispersion, has the opposite sign to r²SCAN+rVV10.", "zero_point_term_to_add_eV": {"r²SCAN+rVV10": -0.08}}], "rate_constants": {"about": "log₁₀ of rates in s⁻¹ over one saddle at one site, by harmonic transition-state theory. Each takes its method's energies, and r²SCAN+rVV10's quantum vibrations of the atoms that the zero-point terms cover, with those under 50 cm⁻¹ raised to that. The spread is that of the methods with dispersion. It isn't the whole error, since tunnelling, other paths, anharmonic motion and the other atoms' entropy are left out. None is given where a barrier is too low for the theory, or from a molecule that the method binds by under 3kT. They haven't been checked against measurements, and aren't rates of growth or etching.", "tables": [{"of": "From the surface before the step over the saddle. The products lie above this saddle, so the whole step can be far slower.", "rates": [{"celsius": 100, "log10_per_second": {"r²SCAN+rVV10": 10.0, "HSE06-D3(BJ)": 9.5, "rev-vdW-DF2": 9.8, "RPBE": 6.0, "ωB97M-V on a cluster": 8.4}, "spread_in_decades": 1.6}, {"celsius": 200, "log10_per_second": {"r²SCAN+rVV10": 10.7, "HSE06-D3(BJ)": 10.3, "rev-vdW-DF2": 10.5, "RPBE": 7.5, "ωB97M-V on a cluster": 9.4}, "spread_in_decades": 1.3}, {"celsius": 300, "log10_per_second": {"r²SCAN+rVV10": 11.1, "HSE06-D3(BJ)": 10.8, "rev-vdW-DF2": 11.0, "RPBE": 8.5, "ωB97M-V on a cluster": 10.1}, "spread_in_decades": 1.0}, {"celsius": 400, "log10_per_second": {"r²SCAN+rVV10": 11.4, "HSE06-D3(BJ)": 11.2, "rev-vdW-DF2": 11.3, "RPBE": 9.2, "ωB97M-V on a cluster": 10.5}, "spread_in_decades": 0.9}]}, {"of": "Backwards from the path's end over the saddle. The molecule can desorb instead, so this doesn't rank gases by how readily they react.", "rates": [{"celsius": 100, "log10_per_second": {"r²SCAN+rVV10": 7.3, "HSE06-D3(BJ)": 6.5, "rev-vdW-DF2": 7.7, "RPBE": null, "ωB97M-V on a cluster": 5.1}, "spread_in_decades": 2.6}, {"celsius": 200, "log10_per_second": {"r²SCAN+rVV10": 8.5, "HSE06-D3(BJ)": 7.8, "rev-vdW-DF2": 8.8, "RPBE": null, "ωB97M-V on a cluster": 6.7}, "spread_in_decades": 2.1}, {"celsius": 300, "log10_per_second": {"r²SCAN+rVV10": 9.3, "HSE06-D3(BJ)": 8.7, "rev-vdW-DF2": 9.5, "RPBE": null, "ωB97M-V on a cluster": 7.8}, "spread_in_decades": 1.7}, {"celsius": 400, "log10_per_second": {"r²SCAN+rVV10": 9.8, "HSE06-D3(BJ)": 9.3, "rev-vdW-DF2": 10.0, "RPBE": null, "ωB97M-V on a cluster": 8.6}, "spread_in_decades": 1.4}]}]}, "notes": ["HSE06-D3(BJ)'s exact exchange is on VASP's coarser grid (PRECFOCK = Fast). "], "states": {"about": "All of these are r²SCAN+rVV10's, unless a key names another method. An atom's number is its place in the cell, and a bonded neighbour is any atom within about 1.3 times the sum of the covalent radii, which at a saddle can be a mere contact. Energies count from the surface before the step, with any arriving gas far away. An imaginary wavenumber is from DFT's curvature along a direction that the optimiser's model gave, so its size is roughly a lower limit. A slab's gap and edges are those of the whole thin slab at its k-points, surface states and underside included, so they aren't the material's own. Where a molecule has no bound empty level, its LUMO is a state of its box. The dipole is the whole cell's, and is positive where its positive end is on top. Bader's charges are from VASP's smooth valence density, in basins that critic2 found, and in tests lay up to 0.23 e from those of our DFT code (about 6% of Si's, and 10% of H's). ", "in_order": [{"state": "the surface before the step", "is": "a minimum", "energy_eV": 0.0, "lengths_Å": {"H97–O104": 3.3, "O96–H97": 0.98, "Ta101–O104": 2.02}, "bonded_neighbours_Å": {"O96": "H97 0.98, Si72 1.65, Ta101 2.24", "H97": "O96 0.98", "Ta101": "O112 1.88, O120 1.89, O128 1.89, O98 2.01, O104 2.02, O96 2.24", "O104": "C103 1.41, Ta101 2.02"}, "bader_charges_e": {"O96": -1.5, "H97": 0.71, "Ta101": 2.97, "O104": -1.22}, "gap_eV": {"r²SCAN+rVV10": 4.92, "HSE06-D3(BJ)": 5.97}, "band_edges_from_the_vacuum_eV": {"r²SCAN+rVV10": {"highest_filled": -6.49, "lowest_empty": -1.56}, "HSE06-D3(BJ)": {"highest_filled": -7.31, "lowest_empty": -1.35}}, "dipole_e_Å": -0.21}, {"state": "the path's start", "is": "a minimum", "energy_eV": -0.02, "lengths_Å": {"H97–O104": 3.2, "O96–H97": 0.98, "Ta101–O104": 2.03}}, {"state": "the saddle", "is": "a saddle", "energy_eV": 0.33, "lengths_Å": {"H97–O104": 1.28, "O96–H97": 1.15, "Ta101–O104": 2.17}, "angles_deg": {"O96–H97–O104": 142, "Ta101–O104–H97": 76}, "imaginary_wavenumber_per_cm": 604, "bonded_neighbours_Å": {"O96": "H97 1.15, Si72 1.61, Ta101 2.20", "H97": "O96 1.15, Ta101 2.24", "Ta101": "O120 1.87, O128 1.87, O112 1.88, O98 1.99, O104 2.17, O96 2.20, H97 2.24", "O104": "C103 1.43, Ta101 2.17"}, "bader_charges_e": {"O96": -1.49, "H97": 0.65, "Ta101": 2.95, "O104": -1.22}, "gap_eV": {"r²SCAN+rVV10": 5.24, "HSE06-D3(BJ)": 6.25}, "dipole_e_Å": -0.13}, {"state": "the path's end", "is": "a minimum", "energy_eV": -0.2, "lengths_Å": {"H97–O104": 0.98, "O96–H97": 2.33, "Ta101–O104": 2.27}, "bonded_neighbours_Å": {"O96": "Si72 1.58, Ta101 1.99", "H97": "O104 0.98", "Ta101": "O120 1.87, O128 1.87, O112 1.92, O96 1.99, O98 2.00, O104 2.27", "O104": "H97 0.98, C103 1.44, Ta101 2.27"}, "bader_charges_e": {"O96": -1.47, "H97": 0.69, "Ta101": 2.98, "O104": -1.24}, "gap_eV": {"r²SCAN+rVV10": 4.92, "HSE06-D3(BJ)": 5.88}, "dipole_e_Å": -0.1}, {"state": "the surface after the step", "is": "a minimum", "bonded_neighbours_Å": {"O96": "Si72 1.60, Ta101 1.92", "Ta101": "O120 1.87, O128 1.89, O112 1.90, O96 1.92, O98 1.98"}, "bader_charges_e": {"O96": -1.43, "Ta101": 2.93}, "gap_eV": {"r²SCAN+rVV10": 5.33, "HSE06-D3(BJ)": 6.36}, "band_edges_from_the_vacuum_eV": {"r²SCAN+rVV10": {"highest_filled": -6.82, "lowest_empty": -1.49}, "HSE06-D3(BJ)": {"highest_filled": -7.63, "lowest_empty": -1.26}}, "dipole_e_Å": -0.08}, {"state": "the leaving gas", "is": "a molecule of C₂H₆O", "lengths_Å": {"H97–O104": 0.96}, "bonded_neighbours_Å": {"H97": "O104 0.96", "O104": "H97 0.96, C103 1.43"}, "bader_charges_e": {"H97": 0.61, "O104": -1.18}, "homo_lumo_gap_eV": {"r²SCAN+rVV10": 6.29, "HSE06-D3(BJ)": 6.94}}]}, "structures": {"about": "Positions in Å of the reacting groups and the atoms that hold them, with the vacuum along +z. The slab is periodic in its plane, so two bonded atoms may be printed a cell apart. The minima and saddles are r²SCAN+rVV10's.", "the path's start": "Si72 8.23 6.43 14.66; O96 8.11 4.93 15.35; H97 7.80 4.27 14.70; O98 7.46 2.56 16.23; Ta101 7.83 4.12 17.43; C102 10.95 4.26 19.25; C103 10.70 3.26 18.14; O104 9.80 3.75 17.15; H105 10.03 4.47 19.79; H106 11.33 5.20 18.83; H107 11.69 3.87 19.95; H108 10.32 2.32 18.55; H109 11.66 3.04 17.64; O112 7.75 3.07 18.99; O120 8.17 5.84 18.13; O128 5.98 4.53 17.19", "the saddle": "Si72 8.22 6.46 14.72; O96 8.17 5.11 15.60; H97 9.00 4.66 16.26; O98 7.34 2.68 16.23; Ta101 7.07 4.31 17.33; C102 10.15 2.89 19.23; C103 9.97 3.04 17.74; O104 9.24 4.23 17.44; H105 9.18 2.83 19.73; H106 10.69 3.75 19.64; H107 10.72 1.99 19.46; H108 9.45 2.17 17.32; H109 10.96 3.13 17.25; O112 6.73 3.20 18.82; O120 7.15 5.95 18.22; O128 5.40 4.56 16.53", "the path's end": "Si72 8.17 6.45 14.75; O96 8.09 5.14 15.63; H97 9.94 4.58 16.93; O98 7.48 2.67 16.22; Ta101 7.19 4.38 17.23; C102 10.13 3.15 19.72; C103 10.08 3.05 18.22; O104 9.42 4.20 17.67; H105 9.11 3.24 20.11; H106 10.71 4.01 20.04; H107 10.58 2.24 20.14; H108 9.54 2.16 17.89; H109 11.10 3.03 17.81; O112 7.00 3.24 18.76; O120 7.23 5.99 18.20; O128 5.43 4.51 16.62"}, "run_times": ["search for the lowest product with the learned potential PET-MAD and D3(BJ), 2 runs (133 to 142 atoms): 1,102 to 1,144 s each on 16 vCPUs (AMD EPYC).", "first guesses at the step's saddles with the learned potential PET-MAD and D3(BJ), 2 runs (133 to 142 atoms): 609 to 956 s each on 16 vCPUs (AMD EPYC, Intel Xeon).", "relaxations with a learned potential, and not DFT, 2 runs (124 to 133 atoms): 21 to 68 s each on one shared H100.", "checks of the proposed structures with the learned potential PET-MAD and D3(BJ), 3 runs (133 to 142 atoms): 94 to 294 s each on 8 vCPUs (AMD EPYC, Intel Xeon).", "search for the step's paths with the learned potential PET-MAD and D3(BJ) (133 atoms): 5,695 s on 16 vCPUs (AMD EPYC).", "searches for saddles and their ends with a learned potential, and not DFT, 3 runs (133 atoms): 21 to 103 s each on one shared H100.", "single points of a molecule or a capped cluster in HSE06-D3(BJ), ωB97M-V, r²SCAN+rVV10, in a triple-zeta basis, in PySCF, 3 runs (23 atoms): 184 to 196 s each on 16 vCPUs (AMD EPYC, Intel Xeon).", "single points of a molecule or a capped cluster in HSE06-D3(BJ), ωB97M-V, r²SCAN+rVV10, in a triple-zeta basis, in PySCF, 2 runs (9 to 14 atoms): 29 to 115 s each on 8 vCPUs (AMD EPYC, Intel Xeon)."]}